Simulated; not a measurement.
{"formula": "Nb9Ni4Ge", "space_group": "I4/mcm", "property": "relaxed structure and formation energy", "method": {"name": "r²SCAN", "program": "dft", "known_error": "On alloys and other crystals with few anions or none in our tests, it missed measured formation enthalpies by 0.05 eV per atom and volumes by 1.5% on average. Its competing phases and elements may have used one too. Put on one zero, their energies agreed within 0.13 meV per atom in nine of ten, but about one magnetic run in fifty ended in another state."}, "notes": ["A learned potential took the relaxation's first steps, and DFT finished it. No distortion of lower symmetry was looked for, except any that an order of spins or orbitals brings, so the crystal may be unstable against one.", "The hull is built from a list of measured and predicted phases of these elements, in the same method. Most of those were relaxed by a learned potential and then loosely by DFT, which in a few left the potential's cell as it was.", "In our tests the cohesive energies of 22 transition metals missed by 0.4 eV per atom on average, and a compound carries its elements' errors in proportion.", "The states at the Fermi level are averaged over about 0.1 eV.", "A label such as Nb1 counts that element's sites, in the structure's order.", "The formation energy is relative to bcc Nb, ferromagnetic fcc Ni and diamond Ge.", "Our list of phases has no other structure of this formula, so none was compared."], "values": {"formation_energy_eV_per_atom": -0.23, "energy_above_hull_meV_per_atom": 20, "cohesive_energy_eV_per_atom": 5.97, "band_gap_eV": 0.0, "states_at_fermi_level_per_eV_per_atom": 0.93, "unenhanced_sommerfeld_coefficient_mJ_per_K2_per_mol_of_atoms": 2.19, "density_g_per_cm3": 8.73, "volume_Å3_per_atom": 15.53, "magnetic_order": "none", "dimensions_of_bonding": 3, "is_polar": false, "nearest_neighbours_Å": {"Ge–Ge": 2.52, "Nb–Nb": 2.52, "Ni–Ni": 2.52}, "neighbours": {"Nb1": "10 Nb (2 at 2.52 and 8 at 3.13 Å) and 4 Ni at 2.73 Å", "Nb2": "9 Nb (2 at 2.54 to 2.64 and 7 at 3.01 to 3.13 Å) and 5 Ni (2 at 2.74, 1 at 2.82 and 2 at 2.83 Å)", "Nb3": "10 Nb at 2.64 to 3.44 Å, 2 Ge at 2.74 Å and 3 Ni at 2.75 Å", "Ni1": "4 Ni (2 at 2.52 and 2 at 2.55 Å) and 8 Nb (4 at 2.74 and 4 at 2.75 Å) [icosahedron]", "Ni2": "2 Ni at 2.55 Å and 10 Nb at 2.73 to 2.83 Å [icosahedron]", "Ge": "2 Ge at 2.52 Å and 8 Nb at 2.74 Å"}, "lowest_mixture_of_other_formulas": [{"formula": "Nb2Ni", "space_group": "I4/mcm", "share_of_atoms": 0.6, "formation_energy_eV_per_atom": -0.169, "structure_is_by_analogy": true}, {"formula": "Nb2Ge", "space_group": "Pnma", "share_of_atoms": 0.214, "formation_energy_eV_per_atom": -0.511, "structure_is_from": "Alexandria"}, {"formula": "Nb7Ni6", "space_group": "R-3m", "share_of_atoms": 0.186, "formation_energy_eV_per_atom": -0.21, "structure_is_from": "the Materials Project"}], "energy_above_that_mixture_meV_per_atom": 20}, "structure": {"cell": {"a": 13.134, "c": 5.042}, "sites": [["Nb", "4b", 0, 0.5, 0.25], ["Nb", "16k", 0.0698, 0.2934, 0], ["Nb", "16k", 0.085, 0.8353, 0], ["Ni", "8e", 0.25, 0.25, 0.25], ["Ni", "8h", 0.1306, 0.6306, 0], ["Ge", "4a", 0, 0, 0.25]], "relaxed_in": "r²SCAN", "before_relaxation": {"source": "a calculated one from the Materials Project", "space_group": "I4/mcm", "cell": {"a": 13.228, "c": 5.08}, "sites": [["Nb", "4b", 0, 0.5, 0.25], ["Nb", "16k", 0.069, 0.2934, 0], ["Nb", "16k", 0.0851, 0.8353, 0], ["Ni", "8e", 0.25, 0.25, 0.25], ["Ni", "8h", 0.1312, 0.6312, 0], ["Ge", "4a", 0, 0, 0.25]]}}, "notes_on_the_results": {"notes": ["The relaxed crystal is itself among the listed phases, one from the Materials Project, and the Materials Project or the COD lists a sample in its space group.", "No lower state came from starting with parallel or opposed spins."]}, "run_times": {"relaxation_and_ground_state": ["r²SCAN single point, 3 runs (28 atoms): from 29 s (81 k-points, light settings) to 66 s (24 k-points, spin-polarised) on 4 vCPUs (AMD EPYC), summing to 2.1 min.", "r²SCAN single point, 22 runs: from 15 s to 99 s (both of those: 28 atoms, 81 k-points, spin-polarised, light settings) on 16 vCPUs (AMD EPYC), summing to 14 min.", "r²SCAN relaxation (28 atoms, 80 k-points, 5 steps): 22 s on 16 vCPUs (AMD EPYC).", "r²SCAN single point with band energies (28 atoms, 135 k-points, bands at 82 k-points): 31 s on 16 vCPUs (AMD EPYC).", "Together these used 4.0 vCPU-hours."]}}